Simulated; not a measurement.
{"formula": "V5W4Zn", "space_group": "P4/mmm", "property": "plasma frequency and Fermi velocity", "method": {"name": "r²SCAN", "program": "The DFT code and BoltzTraP2 26.3.1", "known_error": "In our tests on 28 metals, its plasma frequencies missed the measured ones by 13% in the median and were mostly too high, most of all in the magnets Fe and FeSn, at 1.7 and 2.6 times the measured."}, "notes": ["BoltzTraP2 interpolated the bands from 144 irreducible k-points. The sums over the Fermi surface are at 300 K, without spin–orbit coupling. The plasma frequency is Drude's, unscreened. All electrons are taken to have one mean free path λ, which isn't calculated. Correlations that make electrons heavier are left out.", "These are the figures of the magnetic order that is given, and can change much with that order."], "caution": "The crystal's structure or ground state is in some doubt; see the notes after the results.", "structure": {"cell": {"a": 3.085, "c": 15.047}, "sites": [["V", "1a", 0, 0, 0], ["V", "2g", 0, 0, 0.2035], ["V", "2g", 0, 0, 0.4012], ["W", "2h", 0.5, 0.5, 0.1012], ["W", "2h", 0.5, 0.5, 0.3053], ["Zn", "1d", 0.5, 0.5, 0.5]], "relaxed_in": "r²SCAN", "starting_structure": "a calculated one from the Alexandria database"}, "values": {"plasma_frequency_eV": 4.32, "rms_fermi_velocity_1e5_m_per_s": 3.78, "resistivity_times_mean_free_path_1e-16_ohm_m2": 11.1, "lowest_plasma_frequency_eV": 2.1, "highest_plasma_frequency_eV": 5.07, "resistivity_times_mean_free_path_along_best_axis_1e-16_ohm_m2": 8.19, "resistivity_times_mean_free_path_along_worst_axis_1e-16_ohm_m2": 38.3}, "ground_state": {"method": "r²SCAN", "program": "dft", "energy_above_hull_meV_per_atom": 34, "magnetic_order": "antiferromagnetic"}, "notes_on_the_results": {"notes": ["The plasma frequency is 5.07 eV in the ab plane and 2.10 along c, with a root mean square of 4.32. On their own k-mesh, these sums have 0.71 states per eV and atom at the Fermi level.", "The resistivity times λ is 8.19 × 10⁻¹⁶ Ω m² in the ab plane and 38.3 along c, with a harmonic mean of 11.1.", "The remaining notes are on the crystal's structure and ground state.", "DFT often gives a metal weak moments that the real one lacks, so this one's may not be real."]}, "run_times": {"this_property": ["r²SCAN single point with band energies, 3 runs (10 atoms, 676 k-points, spin-polarised): from 25 s (bands at 63 k-points) to 48 s (bands at 320 k-points) on 16 vCPUs (AMD EPYC), summing to 99 s.", "BoltzTraP2, band interpolation and Boltzmann transport, 2 runs (10 atoms, 26 bands): 5 s (63 irreducible k-points) and 5 s (144 irreducible k-points) on 4 vCPUs (AMD EPYC).", "Together these used 27 vCPU-minutes."]}}